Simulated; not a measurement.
{"formula": "NiSc6Se5", "space_group": "C2/m", "property": "electric field gradients and quadrupole couplings", "method": {"name": "r²SCAN", "program": "our DFT code", "known_error": "In our tests on 74 crystals, 83 quadrupole couplings of various elements lay typically 10% from the measured ones, and within 25% four times in five, though small ones can be far off."}, "notes": ["The gradients are for atoms at rest. Vzz is the tensor's principal value of largest size. A coupling is the size of eQVzz/h, for the isotope's tabulated quadrupole moment Q (Stone, IAEA, INDC(NDS)-0833, 2021). A site's number counts its element's sites in the structure's order.", "The gradient at Ni is less sure than the known error says. In our repeats of gradients over 0.3 × 10²¹ V/m² that passed our other checks, our DFT code's and VASP's sizes differed by over a quarter at 17 of 48 sites of Ni and 12 of 44 of Ir, against 4% of all others."], "caution": "Some of these results are doubtful; see the notes after them.", "values": {"sites": {"Ni": {"Vzz_1e21_V_per_m2": -0.88, "asymmetry": 0.59, "isotope": "61Ni", "quadrupole_coupling_size_MHz": 3.43, "highest_NQR_line_MHz": 1.82}, "Sc1": {"Vzz_1e21_V_per_m2": -2.53, "asymmetry": 0.01, "Vzz_axis": "towards a neighbouring Ni", "isotope": "45Sc", "quadrupole_coupling_size_MHz": 13.5, "highest_NQR_line_MHz": 2.88}, "Sc2": {"Vzz_1e21_V_per_m2": -2.46, "asymmetry": 0.02, "Vzz_axis": "towards a neighbouring Ni", "isotope": "45Sc", "quadrupole_coupling_size_MHz": 13.1, "highest_NQR_line_MHz": 2.8}, "Se1": {"Vzz_1e21_V_per_m2": 5.0, "asymmetry": 0.55}, "Se2": {"Vzz_1e21_V_per_m2": -1.23, "asymmetry": 0.26}, "Se3": {"Vzz_1e21_V_per_m2": -3.08, "asymmetry": 0.05}}}, "structure": {"cell": {"a": 6.702, "b": 11.586, "c": 6.692, "beta": 109.55}, "sites": [["Ni", "2a", 0, 0, 0], ["Sc", "4i", 0.2244, 0, 0.7684], ["Sc", "8j", 0.2264, 0.1509, 0.229], ["Se", "2d", 0, 0.5, 0.5], ["Se", "4g", 0, 0.3342, 0], ["Se", "4h", 0, 0.1752, 0.5]], "relaxed_in": "r²SCAN", "starting_structure": "a guess, made by putting other elements into another crystal's structure, and relaxing or resizing it with learned potentials"}, "ground_state": {"method": "r²SCAN", "program": "our DFT code", "energy_above_hull_meV_per_atom": 0, "magnetic_order": "none"}, "notes_on_the_results": {"notes": ["At Ni, Se1, Se2 and Se3, a coarser mesh of k-points may change the gradient by up to a quarter, or by 0.04 × 10²¹ V/m² where it is small."]}, "run_times": {"this_property": ["Our DFT code, r²SCAN single point with electric field gradients, 2 runs (12 atoms): 22 s (448 k-points) and 37 s (900 k-points) on 16 vCPUs (AMD EPYC)."]}}